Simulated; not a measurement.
{"material": "amorphous BaHfO₃ on Ge", "family": "amorphous insulators on silicon, germanium and other cubic channels", "design": {"channel": "Ge", "host": "Ba", "guest": "Hf", "share": 0.5, "nitrogen": 0}, "what": "one periodic stack of amorphous BaHfO₃ and Ge(001), with two interfaces", "formula": "Ba23Hf23Ge88O85", "method": "A stack is periodic, with two abrupt interfaces on Ge(001), and has no native oxide, interlayer, hydrogen or fixed charge. The insulator has just enough extra anions to take the electrons of the faces' cut bonds. The insulator was melted and quenched between the faces by the learned potential PET-MAD, with every mass set to 25 u, under restraints that keep the channel whole, its back bonds free of anions, the anions apart and the film unpolarised. Then r²SCAN relaxed it for up to about eight steps at one k-point, with the channel's inner planes held, and lined up the two sides by the potentials at their atoms. The insulator's edges are medians over 6 cells of the glass alone, which PET-MAD quenched and r²SCAN relaxed. They are from PBE0 with 1/ε∞ of exact exchange, in one snapshot of PET-MAD's zero-point and 300 K vibrations. The channel's edges are HSE06's at r²SCAN's lattice, with the valence edge raised as spin–orbit coupling raises r²SCAN's. The code is our DFT code, but for the channel's lattice and spin–orbit shift and the glass's ε∞, which are VASP's.", "check_against_measurements": {"summary": "This method failed its check, against internal photoemission from one group on 12 channels and photoemission from seven groups on silicon. Between channels, a change in the insulator's conduction edge over the channel's valence edge was 0.68 eV off (root mean square), where 0.5 was allowed and predicting no change gives 0.70. A change of insulator was 0.69 eV off for electrons, against 0.64, and 0.87 for holes, against 0.92. Without silica, both were about twice as far off as predicting no change. Against internal photoemission, the conduction edges of insulators other than silica lay 0.5 eV too low on silicon, on average, and 0.5 eV too high on germanium. Barriers for holes were 0.7 eV too high on average, and Al₂O₃'s and HfO₂'s on silicon 0.9 to 2.3 eV too high. Nine of the alloy channels weren't compared, SiGe among them. The channel's gap, which the barrier for electrons subtracts, is unchecked, as are the density, the permittivity and the bonds.", "properties": {}}, "caveats": ["The potential feels no long-range field, and it sets where the ions near the interface end up, and so the interface's dipole. Melting eight pairs again in r²SCAN moved their mean barriers by up to 0.7 eV, and the standard errors leave that out.", "A stack has a gap if r²SCAN gives it over 0.3 eV at its one k-point. The others are averaged in, and the mean is unsound if they are the majority.", "By our own rule, a cell is partly crystallised if its cations' strongest Bragg peak is over half a perfect crystal's. Glassy ones have 0.15 to 0.4 of it, and some lie between.", "The hybrid's gaps of these glasses can miss those of real films by about 2 eV either way. Silica's is 9.9 eV against a measured 8.9 (Afanas'ev and Stesmans, 2000)."], "against_photoemission": "This very pair wasn't compared. In the check's HfO₂ on Ge, the insulator's conduction edge over the channel's valence edge is 0.52 eV above one group's measured value, and the barrier for holes is within 0.1 eV of what follows from that group's gap of the insulator. In the check's Hf₂La₂O₇ on Ge, the insulator's conduction edge over the channel's valence edge is 0.71 eV above one group's measured value, and the barrier for holes is 0.65 eV below what follows from that group's gap of the insulator. This design may miss by another amount.", "this_stack": {"electron_barrier_ev": 2.639, "hole_barrier_ev": 2.29, "r2scan_gap_at_one_k_point_ev": 0.492}, "mean_of_all_stacks": {"electron_barrier_ev": 2.449, "hole_barrier_ev": 2.478, "percent_with_a_gap": 90.0}, "partly_crystallised": false, "strongest_bragg_peak_of_the_cations": 0.187, "mean_atom_of_the_channel_faces": {"bonds_to_insulator_anions": 2.125, "bonds_to_insulator_cations": 0.0, "bonds_along_the_face": 0.0, "share_with_under_four_bonds": 0.062}, "largest_force_left_ev_angstrom": 0.166, "quench_ps": 14.1, "structure_from_learned_potential": {"lattice_angstrom": [[11.361, 0.0, 0.0], [0.0, 11.361, 0.0], [0.0, 0.0, 35.553]], "sites_fractional": [["Ge", 0.9713, 0.9632, 0.4132], ["Ge", 0.2946, 0.2788, 0.4135], ["Ge", 0.0434, 0.5043, 0.3964], ["Ge", 0.2447, 0.7363, 0.3976], ["Ge", 0.5329, 0.0184, 0.4016], ["Ge", 0.7444, 0.2269, 0.3998], ["Ge", 0.5481, 0.5543, 0.4012], ["Ge", 0.7645, 0.7515, 0.3885], ["Ge", 0.1549, 0.363, 0.3592], ["Ge", 0.3797, 0.1312, 0.3645], ["Ge", 0.1195, 0.8836, 0.3634], ["Ge", 0.3891, 0.6297, 0.359], ["Ge", 0.6292, 0.3787, 0.3641], ["Ge", 0.8921, 0.1128, 0.3632], ["Ge", 0.6313, 0.8844, 0.356], ["Ge", 0.892, 0.6124, 0.3571], ["Ge", 0.0066, 0.2504, 0.322], ["Ge", 0.2525, 0.0045, 0.3229], ["Ge", 0.0067, 0.7531, 0.3199], ["Ge", 0.2588, 0.5038, 0.3196], ["Ge", 0.5006, 0.2543, 0.3222], ["Ge", 0.7587, 0.0085, 0.319], ["Ge", 0.5042, 0.757, 0.3187], ["Ge", 0.7513, 0.4969, 0.3205], ["Ge", 0.125, 0.125, 0.2796], ["Ge", 0.375, 0.375, 0.2796], ["Ge", 0.125, 0.625, 0.2796], ["Ge", 0.375, 0.875, 0.2796], ["Ge", 0.625, 0.125, 0.2796], ["Ge", 0.875, 0.375, 0.2796], ["Ge", 0.625, 0.625, 0.2796], ["Ge", 0.875, 0.875, 0.2796], ["Ge", 0.0, 0.0, 0.2397], ["Ge", 0.25, 0.25, 0.2397], ["Ge", 0.0, 0.5, 0.2397], ["Ge", 0.25, 0.75, 0.2397], ["Ge", 0.5, 0.0, 0.2397], ["Ge", 0.75, 0.25, 0.2397], ["Ge", 0.5, 0.5, 0.2397], ["Ge", 0.75, 0.75, 0.2397], ["Ge", 0.125, 0.375, 0.1997], ["Ge", 0.375, 0.125, 0.1997], ["Ge", 0.125, 0.875, 0.1997], ["Ge", 0.375, 0.625, 0.1997], ["Ge", 0.625, 0.375, 0.1997], ["Ge", 0.875, 0.125, 0.1997], ["Ge", 0.625, 0.875, 0.1997], ["Ge", 0.875, 0.625, 0.1997], ["Ge", 0.0, 0.25, 0.1598], ["Ge", 0.25, 0.0, 0.1598], ["Ge", 0.0, 0.75, 0.1598], ["Ge", 0.25, 0.5, 0.1598], ["Ge", 0.5, 0.25, 0.1598], ["Ge", 0.75, 0.0, 0.1598], ["Ge", 0.5, 0.75, 0.1598], ["Ge", 0.75, 0.5, 0.1598], ["Ge", 0.125, 0.125, 0.1198], ["Ge", 0.375, 0.375, 0.1198], ["Ge", 0.125, 0.625, 0.1198], ["Ge", 0.375, 0.875, 0.1198], ["Ge", 0.625, 0.125, 0.1198], ["Ge", 0.875, 0.375, 0.1198], ["Ge", 0.625, 0.625, 0.1198], ["Ge", 0.875, 0.875, 0.1198], ["Ge", 0.0031, 0.9969, 0.0779], ["Ge", 0.2516, 0.2461, 0.0758], ["Ge", 0.0006, 0.497, 0.0791], ["Ge", 0.2408, 0.7579, 0.0819], ["Ge", 0.5012, 0.0001, 0.0772], ["Ge", 0.742, 0.2559, 0.0801], ["Ge", 0.5026, 0.4935, 0.0782], ["Ge", 0.7492, 0.7516, 0.0781], ["Ge", 0.118, 0.3716, 0.0365], ["Ge", 0.3764, 0.1176, 0.0329], ["Ge", 0.1087, 0.8521, 0.0365], ["Ge", 0.3652, 0.6286, 0.0465], ["Ge", 0.638, 0.3815, 0.0344], ["Ge", 0.8644, 0.1257, 0.0426], ["Ge", 0.6284, 0.8749, 0.0357], ["Ge", 0.8744, 0.6221, 0.0392], ["Ge", 0.9623, 0.2601, 0.9997], ["Ge", 0.2624, 0.9559, 0.9989], ["Ge", 0.9921, 0.6959, 0.9846], ["Ge", 0.2331, 0.5246, 0.0034], ["Ge", 0.528, 0.2295, 0.9936], ["Ge", 0.7421, 0.0189, 0.9958], ["Ge", 0.475, 0.7553, 0.0041], ["Ge", 0.7895, 0.5043, 0.9859], ["O", 0.3648, 0.3754, 0.6151], ["O", 0.7634, 0.6814, 0.5912], ["Ba", 0.7908, 0.6718, 0.7937], ["Hf", 0.9834, 0.4331, 0.8367], ["O", 0.2951, 0.3281, 0.5073], ["O", 0.8259, 0.4237, 0.5292], ["Ba", 0.8516, 0.3384, 0.7215], ["O", 0.0304, 0.4132, 0.8887], ["O", 0.7038, 0.93, 0.8746], ["O", 0.3669, 0.5896, 0.9113], ["O", 0.0041, 0.1698, 0.9603], ["O", 0.7257, 0.1501, 0.5162], ["Ba", 0.8644, 0.4924, 0.6289], ["Hf", 0.0109, 0.9935, 0.9431], ["O", 0.4678, 0.4862, 0.6811], ["O", 0.6731, 0.5011, 0.9515], ["O", 0.2134, 0.6617, 0.6485], ["O", 0.6421, 0.978, 0.7028], ["Hf", 0.9979, 0.4381, 0.5444], ["O", 0.4762, 0.5043, 0.8041], ["Hf", 0.2641, 0.9889, 0.8921], ["Hf", 0.6205, 0.0032, 0.9144], ["O", 0.1902, 0.8892, 0.6848], ["O", 0.4669, 0.2094, 0.8279], ["Hf", 0.483, 0.4875, 0.9428], ["O", 0.8722, 0.0952, 0.7501], ["Ba", 0.1401, 0.806, 0.8099], ["O", 0.2755, 0.425, 0.4373], ["O", 0.4411, 0.8974, 0.7609], ["O", 0.3637, 0.0681, 0.5435], ["Hf", 0.3541, 0.6117, 0.7705], ["O", 0.2978, 0.638, 0.8261], ["Ba", 0.566, 0.1705, 0.5669], ["Hf", 0.7469, 0.3028, 0.4957], ["O", 0.4946, 0.9516, 0.4438], ["O", 0.9855, 0.4839, 0.6879], ["O", 0.5406, 0.2013, 0.6519], ["O", 0.2499, 0.746, 0.7508], ["O", 0.5766, 0.7487, 0.499], ["Hf", 0.6146, 0.5497, 0.7065], ["O", 0.5945, 0.8461, 0.9411], ["O", 0.2772, 0.478, 0.7488], ["Hf", 0.8259, 0.9361, 0.7355], ["O", 0.5039, 0.6555, 0.7426], ["O", 0.267, 0.939, 0.6095], ["O", 0.4026, 0.5585, 0.5133], ["O", 0.8792, 0.7903, 0.5144], ["Ba", 0.2314, 0.4561, 0.6767], ["Hf", 0.1409, 0.3611, 0.4754], ["O", 0.1288, 0.6132, 0.9756], ["O", 0.8652, 0.3638, 0.976], ["O", 0.6893, 0.8492, 0.7639], ["O", 0.172, 0.9987, 0.7641], ["O", 0.0395, 0.2895, 0.5144], ["O", 0.8544, 0.8419, 0.4199], ["O", 0.0177, 0.4563, 0.4425], ["O", 0.5548, 0.951, 0.5805], ["O", 0.4527, 0.9544, 0.8968], ["Ba", 0.7102, 0.9236, 0.4862], ["O", 0.9963, 0.606, 0.8297], ["O", 0.8884, 0.6034, 0.9561], ["O", 0.4917, 0.3044, 0.9512], ["O", 0.1198, 0.6409, 0.407], ["Hf", 0.4218, 0.708, 0.4847], ["O", 0.6925, 0.4322, 0.6715], ["O", 0.4325, 0.2651, 0.439], ["O", 0.0691, 0.0091, 0.893], ["O", 0.4951, 0.6579, 0.9651], ["Hf", 0.2908, 0.9356, 0.7309], ["Hf", 0.9004, 0.7511, 0.5671], ["Hf", 0.4406, 0.7719, 0.9167], ["O", 0.1231, 0.5077, 0.5102], ["O", 0.9238, 0.8876, 0.5989], ["Ba", 0.016, 0.0921, 0.8037], ["O", 0.6573, 0.1058, 0.4168], ["Hf", 0.5356, 0.1225, 0.7021], ["O", 0.29, 0.7648, 0.4444], ["O", 0.9982, 0.8133, 0.9506], ["O", 0.5279, 0.6976, 0.874], ["O", 0.8151, 0.9937, 0.9513], ["O", 0.429, 0.8491, 0.6853], ["O", 0.3387, 0.8166, 0.5211], ["O", 0.9329, 0.8298, 0.7654], ["O", 0.6035, 0.2329, 0.7356], ["O", 0.8149, 0.3995, 0.8381], ["O", 0.3193, 0.1602, 0.8999], ["Ba", 0.177, 0.3039, 0.9274], ["O", 0.5381, 0.4297, 0.8898], ["Ba", 0.6322, 0.3421, 0.7969], ["Hf", 0.5579, 0.8219, 0.7257], ["O", 0.8932, 0.8928, 0.6865], ["Ba", 0.5125, 0.9737, 0.8227], ["Ba", 0.1384, 0.6304, 0.8993], ["O", 0.6623, 0.6578, 0.4132], ["Ba", 0.6933, 0.8584, 0.6335], ["O", 0.4828, 0.5526, 0.4461], ["Ba", 0.0472, 0.7122, 0.7069], ["Ba", 0.7642, 0.3302, 0.9061], ["Ba", 0.266, 0.5795, 0.576], ["Ba", 0.3083, 0.0306, 0.4753], ["O", 0.3707, 0.0925, 0.7166], ["O", 0.6054, 0.1699, 0.8924], ["O", 0.2636, 0.9797, 0.8393], ["O", 0.4002, 0.7499, 0.6005], ["Hf", 0.3084, 0.8069, 0.6466], ["O", 0.0607, 0.3134, 0.8038], ["O", 0.6599, 0.7091, 0.6898], ["Hf", 0.5274, 0.3742, 0.6403], ["O", 0.3279, 0.39, 0.8638], ["O", 0.6177, 0.3966, 0.5947], ["Hf", 0.4208, 0.5452, 0.8555], ["Hf", 0.4511, 0.2584, 0.8799], ["Ba", 0.0403, 0.9944, 0.6447], ["Ba", 0.746, 0.7283, 0.9088], ["O", 0.3717, 0.8523, 0.9794], ["O", 0.5836, 0.3631, 0.5002], ["Ba", 0.0467, 0.6938, 0.4765], ["O", 0.1883, 0.0017, 0.9569], ["O", 0.322, 0.4502, 0.9703], ["Hf", 0.423, 0.4051, 0.4776], ["O", 0.7211, 0.5034, 0.7494], ["O", 0.2721, 0.8129, 0.9029], ["O", 0.7899, 0.2937, 0.4418], ["O", 0.1836, 0.2098, 0.442], ["O", 0.0072, 0.6124, 0.5669], ["Ba", 0.2356, 0.2373, 0.5714], ["Hf", 0.3922, 0.907, 0.5685], ["Ba", 0.2874, 0.2923, 0.7898], ["O", 0.6256, 0.1101, 0.9739], ["O", 0.0553, 0.3759, 0.5916], ["Ba", 0.6291, 0.5651, 0.5459]]}, "structure_after_r2scan": {"lattice_angstrom": [[11.361, 0.0, 0.0], [0.0, 11.361, 0.0], [0.0, 0.0, 35.553]], "sites_fractional": [["Ge", 0.9636, 0.9604, 0.4152], ["Ge", 0.2859, 0.2812, 0.4148], ["Ge", 0.0386, 0.506, 0.3986], ["Ge", 0.2386, 0.7368, 0.3986], ["Ge", 0.529, 0.018, 0.4024], ["Ge", 0.7406, 0.2281, 0.4004], ["Ge", 0.5422, 0.5548, 0.4018], ["Ge", 0.7591, 0.7507, 0.3899], ["Ge", 0.1459, 0.3651, 0.3589], ["Ge", 0.3761, 0.1308, 0.3629], ["Ge", 0.1152, 0.8828, 0.3644], ["Ge", 0.3843, 0.6313, 0.3599], ["Ge", 0.6265, 0.3794, 0.3651], ["Ge", 0.887, 0.1116, 0.3645], ["Ge", 0.6273, 0.8834, 0.3555], ["Ge", 0.8884, 0.613, 0.3571], ["Ge", 0.0021, 0.246, 0.3221], ["Ge", 0.2479, 0.0011, 0.3226], ["Ge", 0.0067, 0.7524, 0.3205], ["Ge", 0.2576, 0.5026, 0.3202], ["Ge", 0.5006, 0.2551, 0.3223], ["Ge", 0.7571, 0.0087, 0.3195], ["Ge", 0.501, 0.7549, 0.3186], ["Ge", 0.7495, 0.4956, 0.3206], ["Ge", 0.125, 0.125, 0.2796], ["Ge", 0.375, 0.375, 0.2796], ["Ge", 0.125, 0.625, 0.2796], ["Ge", 0.375, 0.875, 0.2796], ["Ge", 0.625, 0.125, 0.2796], ["Ge", 0.875, 0.375, 0.2796], ["Ge", 0.625, 0.625, 0.2796], ["Ge", 0.875, 0.875, 0.2796], ["Ge", 0.0, 0.0, 0.2397], ["Ge", 0.25, 0.25, 0.2397], ["Ge", 0.0, 0.5, 0.2397], ["Ge", 0.25, 0.75, 0.2397], ["Ge", 0.5, 0.0, 0.2397], ["Ge", 0.75, 0.25, 0.2397], ["Ge", 0.5, 0.5, 0.2397], ["Ge", 0.75, 0.75, 0.2397], ["Ge", 0.125, 0.375, 0.1997], ["Ge", 0.375, 0.125, 0.1997], ["Ge", 0.125, 0.875, 0.1997], ["Ge", 0.375, 0.625, 0.1997], ["Ge", 0.625, 0.375, 0.1997], ["Ge", 0.875, 0.125, 0.1997], ["Ge", 0.625, 0.875, 0.1997], ["Ge", 0.875, 0.625, 0.1997], ["Ge", 0.0, 0.25, 0.1598], ["Ge", 0.25, 0.0, 0.1598], ["Ge", 0.0, 0.75, 0.1598], ["Ge", 0.25, 0.5, 0.1598], ["Ge", 0.5, 0.25, 0.1598], ["Ge", 0.75, 0.0, 0.1598], ["Ge", 0.5, 0.75, 0.1598], ["Ge", 0.75, 0.5, 0.1598], ["Ge", 0.125, 0.125, 0.1198], ["Ge", 0.375, 0.375, 0.1198], ["Ge", 0.125, 0.625, 0.1198], ["Ge", 0.375, 0.875, 0.1198], ["Ge", 0.625, 0.125, 0.1198], ["Ge", 0.875, 0.375, 0.1198], ["Ge", 0.625, 0.625, 0.1198], ["Ge", 0.875, 0.875, 0.1198], ["Ge", 0.0029, 0.9966, 0.0786], ["Ge", 0.2511, 0.2464, 0.0767], ["Ge", 0.9988, 0.4985, 0.0801], ["Ge", 0.2407, 0.7572, 0.0823], ["Ge", 0.4996, 0.0019, 0.0777], ["Ge", 0.7413, 0.2573, 0.0807], ["Ge", 0.5018, 0.4947, 0.0788], ["Ge", 0.7481, 0.7526, 0.0793], ["Ge", 0.1166, 0.3721, 0.0378], ["Ge", 0.3749, 0.1195, 0.0332], ["Ge", 0.1076, 0.8525, 0.0371], ["Ge", 0.366, 0.6294, 0.0464], ["Ge", 0.6366, 0.3834, 0.0348], ["Ge", 0.8641, 0.1262, 0.0439], ["Ge", 0.6272, 0.8758, 0.0366], ["Ge", 0.8714, 0.6231, 0.0409], ["Ge", 0.9598, 0.2611, 0.0011], ["Ge", 0.26, 0.9574, 0.0013], ["Ge", 0.9906, 0.696, 0.9871], ["Ge", 0.2311, 0.524, 0.0048], ["Ge", 0.5279, 0.2322, 0.9956], ["Ge", 0.7392, 0.022, 0.998], ["Ge", 0.4743, 0.7592, 0.0047], ["Ge", 0.7861, 0.5044, 0.988], ["O", 0.3506, 0.3754, 0.6168], ["O", 0.7534, 0.6803, 0.5922], ["Ba", 0.7725, 0.6785, 0.7951], ["Hf", 0.9677, 0.4423, 0.8382], ["O", 0.2879, 0.3241, 0.5081], ["O", 0.8147, 0.4167, 0.531], ["Ba", 0.8365, 0.3437, 0.7231], ["O", 0.0138, 0.4191, 0.89], ["O", 0.6994, 0.9344, 0.8774], ["O", 0.3596, 0.5944, 0.9132], ["O", 0.0026, 0.1711, 0.9621], ["O", 0.7149, 0.1479, 0.5181], ["Ba", 0.8448, 0.4896, 0.6296], ["Hf", 0.0084, 0.9931, 0.9456], ["O", 0.4515, 0.4886, 0.6831], ["O", 0.6694, 0.5038, 0.9536], ["O", 0.1979, 0.6611, 0.6492], ["O", 0.6276, 0.9778, 0.7034], ["Hf", 0.9864, 0.4313, 0.5462], ["O", 0.4556, 0.4994, 0.8056], ["Hf", 0.2571, 0.9923, 0.8937], ["Hf", 0.6103, 0.0062, 0.9158], ["O", 0.1743, 0.8889, 0.6847], ["O", 0.4549, 0.2126, 0.8307], ["Hf", 0.4789, 0.4906, 0.9443], ["O", 0.8559, 0.1002, 0.7509], ["Ba", 0.1239, 0.8121, 0.8107], ["O", 0.2663, 0.4255, 0.4385], ["O", 0.4244, 0.9016, 0.7618], ["O", 0.3558, 0.0689, 0.5454], ["Hf", 0.3378, 0.6161, 0.7724], ["O", 0.2851, 0.6418, 0.8283], ["Ba", 0.5569, 0.1701, 0.5699], ["Hf", 0.7361, 0.2989, 0.4967], ["O", 0.4901, 0.9534, 0.4445], ["O", 0.9696, 0.4852, 0.6885], ["O", 0.5318, 0.2043, 0.6525], ["O", 0.2336, 0.7498, 0.7525], ["O", 0.5676, 0.7495, 0.4999], ["Hf", 0.5982, 0.5519, 0.7088], ["O", 0.587, 0.8499, 0.9433], ["O", 0.2586, 0.4849, 0.7506], ["Hf", 0.8083, 0.9415, 0.7363], ["O", 0.4902, 0.6579, 0.7457], ["O", 0.2536, 0.9393, 0.6101], ["O", 0.3931, 0.5581, 0.5136], ["O", 0.8701, 0.7862, 0.5156], ["Ba", 0.2131, 0.4568, 0.6785], ["Hf", 0.1331, 0.3581, 0.4776], ["O", 0.1255, 0.6108, 0.9775], ["O", 0.863, 0.3644, 0.9779], ["O", 0.6712, 0.8577, 0.7662], ["O", 0.1577, 0.0011, 0.7638], ["O", 0.0321, 0.2839, 0.5158], ["O", 0.8455, 0.8411, 0.4214], ["O", 0.0111, 0.4582, 0.4444], ["O", 0.5424, 0.9507, 0.5829], ["O", 0.4456, 0.9561, 0.8977], ["Ba", 0.7038, 0.922, 0.4882], ["O", 0.9791, 0.6164, 0.8332], ["O", 0.8846, 0.6048, 0.9588], ["O", 0.4908, 0.3077, 0.9534], ["O", 0.1148, 0.6412, 0.4084], ["Hf", 0.4129, 0.7093, 0.4856], ["O", 0.6765, 0.4331, 0.6741], ["O", 0.4234, 0.2638, 0.4393], ["O", 0.0624, 0.0088, 0.8953], ["O", 0.4918, 0.6604, 0.966], ["Hf", 0.2751, 0.9363, 0.7307], ["Hf", 0.8915, 0.7476, 0.5685], ["Hf", 0.4341, 0.7738, 0.9177], ["O", 0.1152, 0.5018, 0.5128], ["O", 0.9158, 0.8824, 0.6007], ["Ba", 0.0052, 0.0994, 0.8025], ["O", 0.6503, 0.1083, 0.4164], ["Hf", 0.5209, 0.122, 0.702], ["O", 0.2844, 0.7652, 0.4451], ["O", 0.9973, 0.8114, 0.9523], ["O", 0.5203, 0.6989, 0.8747], ["O", 0.8166, 0.9905, 0.9553], ["O", 0.4131, 0.8441, 0.6866], ["O", 0.3305, 0.8184, 0.5217], ["O", 0.9156, 0.8351, 0.7659], ["O", 0.5826, 0.2296, 0.7377], ["O", 0.8003, 0.4062, 0.8399], ["O", 0.3115, 0.1634, 0.9031], ["Ba", 0.1665, 0.3125, 0.9277], ["O", 0.5297, 0.4333, 0.8913], ["Ba", 0.619, 0.3428, 0.798], ["Hf", 0.5417, 0.8238, 0.7274], ["O", 0.8773, 0.9, 0.6873], ["Ba", 0.4995, 0.9783, 0.8227], ["Ba", 0.1275, 0.6392, 0.901], ["O", 0.657, 0.6572, 0.4141], ["Ba", 0.6839, 0.8572, 0.6356], ["O", 0.4762, 0.5518, 0.4465], ["Ba", 0.0296, 0.7162, 0.707], ["Ba", 0.7563, 0.3348, 0.9079], ["Ba", 0.2567, 0.5752, 0.5779], ["Ba", 0.3089, 0.0407, 0.4772], ["O", 0.3544, 0.0905, 0.7138], ["O", 0.5964, 0.1731, 0.8946], ["O", 0.2557, 0.9846, 0.8409], ["O", 0.3863, 0.7489, 0.6014], ["Hf", 0.2931, 0.8057, 0.6473], ["O", 0.0461, 0.3223, 0.8059], ["O", 0.647, 0.7103, 0.6926], ["Hf", 0.5134, 0.3778, 0.6422], ["O", 0.3163, 0.3939, 0.8681], ["O", 0.6055, 0.4027, 0.597], ["Hf", 0.4101, 0.5491, 0.8574], ["Hf", 0.4424, 0.2617, 0.8825], ["Ba", 0.0293, 0.998, 0.6447], ["Ba", 0.7453, 0.7334, 0.912], ["O", 0.3679, 0.8546, 0.9813], ["O", 0.5734, 0.3609, 0.5006], ["Ba", 0.0396, 0.6876, 0.4793], ["O", 0.1843, 0.0018, 0.9595], ["O", 0.3196, 0.451, 0.9714], ["Hf", 0.4146, 0.4064, 0.4786], ["O", 0.7044, 0.5054, 0.7517], ["O", 0.2652, 0.8166, 0.9049], ["O", 0.7845, 0.2904, 0.4432], ["O", 0.175, 0.2095, 0.4424], ["O", 0.9941, 0.6061, 0.5676], ["Ba", 0.2234, 0.2334, 0.5737], ["Hf", 0.3808, 0.9063, 0.57], ["Ba", 0.2756, 0.3077, 0.7944], ["O", 0.6251, 0.113, 0.9754], ["O", 0.0393, 0.3685, 0.5935], ["Ba", 0.6202, 0.5644, 0.5463]]}, "definitions": "The barrier for holes is the channel's valence edge less the insulator's, and that for electrons is the insulator's conduction edge less the channel's. By our own rule, the glass's valence edge passes over one filled level for every 20 anions, which in oxides usually puts it 0.2 to 0.7 eV under the highest, and with nitrogen can put it further. Its conduction edge passes over up to as many empty levels that are spread over fewer than ten atoms.", "run_times": ["r²SCAN and HSE06 on the channel's crystal in our DFT code (8 atoms): 44 s on 16 vCPUs (Intel Xeon).", "melt, quench and vibrations of the glass with PET-MAD, 6 runs (95 atoms): 847 to 1,868 s each on 4 vCPUs (AMD EPYC, Intel Xeon).", "r²SCAN relaxation of the glass in our DFT code, 6 runs (95 atoms): 130 to 1,600 s each on 16 vCPUs (AMD EPYC, Intel Xeon).", "levels of the glass in our DFT code, once with HSE06 and twice with dielectric-dependent PBE0, 6 runs (95 atoms): 449 to 1,434 s each on 16 vCPUs (AMD EPYC, Intel Xeon).", "melt and quench of the insulator on the channel with PET-MAD, 10 runs (219 atoms): 975 to 1,292 s each on 16 vCPUs (AMD EPYC).", "r²SCAN relaxation of the stack in our DFT code, 10 runs (219 atoms): 273 to 597 s each on 16 vCPUs (AMD EPYC)."]}